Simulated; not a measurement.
{"formula": "SrAgSn3", "space_group": "I4mm", "property": "Mössbauer parameters", "of": {"nucleus": "119Sn"}, "method": {"name": "r²SCAN", "program": "dft", "known_error": "In our tests its isomer shifts missed 27 measured ones by 0.12 mm/s on average, and its splittings were typically a quarter off, and too large for tin(II)."}, "notes": ["The parameters are for atoms at rest. Velocities are for the γ ray of 23.87 keV. The splitting has the sign of eQVzz, for the excited level's tabulated quadrupole moment Q of −132 mb (Stone, IAEA, INDC(NDS)-0833, 2021). A site's number counts its element's sites in the structure's order.", "The isomer shift is against CaSnO₃ or SnO₂, from the density at the nucleus by a straight line that is fitted to the measured shifts of 27 sites. How well it ranks similar crystals hasn't been tested.", "Spin–orbit coupling is left out, which can move the gradients at and beside Sn. In our tests it moved some heavy elements' by next to nothing, and Bi's in Bi₂Se₃ by over half.", "Where the asymmetry is near 1, the signs and Vzz's axis say little.", "The remaining notes are on the crystal's structure and ground state.", "r²SCAN puts grey tin, the reference for Sn, about 0.1 eV per atom too far below white tin, the metal (against the real difference in Mehl et al., arXiv:2010.07168). So a metal's formation energy can be about 0.1 eV too high for each Sn atom, as our fit to measured intermetallics also finds, with a wide scatter. That changes its energy above the hull only where elemental Sn is a competing phase."], "values": {"sites": {"Sn1": {"isomer_shift_mm_per_s": 2.09, "quadrupole_splitting_mm_per_s": 0.76, "Vzz_1e21_V_per_m2": -9.14, "asymmetry": 0, "Vzz_axis": "along c (towards a neighbouring Ag)"}, "Sn2": {"isomer_shift_mm_per_s": 2.39, "quadrupole_splitting_mm_per_s": 1.14, "Vzz_1e21_V_per_m2": -12.0, "asymmetry": 0.94, "Vzz_axis": "along c"}}, "mean_isomer_shift_mm_per_s": 2.29}, "structure": {"cell": {"a": 4.981, "c": 11.335}, "sites": [["Sr", "2a", 0, 0, 0], ["Ag", "2a", 0, 0, 0.3622], ["Sn", "2a", 0, 0, 0.5996], ["Sn", "4b", 0, 0.5, 0.2488]], "relaxed_in": "r²SCAN", "starting_structure": "a calculated one from the Open Quantum Materials Database"}, "ground_state": {"method": "r²SCAN", "program": "dft", "energy_above_hull_meV_per_atom": 42, "magnetic_order": "none"}, "notes_on_the_results": {"notes": ["By Löwdin's projections, Sn1's valence shell holds 1.42 s and 2.81 p electrons, of which the p orbital along the axis of Vzz holds 1.03 electrons, and the two across it 0.89 each on average; Sn2's valence shell holds 1.55 s and 2.73 p electrons, of which the p orbital along the axis of Vzz holds 1.03 electrons, and the two across it 0.85 each on average. These counts move charge from anions to cations, so they compare only between sites with like neighbours, and to about 0.03 electron. In our tests an imbalance of under 0.2 electron followed the gradient poorly. In a few test crystals an s electron was worth about +3.6 mm/s of shift, and a p electron −0.4."]}, "run_times": {"this_property": ["r²SCAN single point with electric field gradients (5 atoms, 3,200 k-points): 14 s on 16 vCPUs (AMD EPYC).", "r²SCAN single point with electric field gradients (5 atoms, 1,600 k-points): 20 s on 4 vCPUs (AMD EPYC).", "r²SCAN single point (5 atoms, 600 k-points): 18 s on 4 vCPUs (AMD EPYC).", "Together these used 6.3 vCPU-minutes."]}}